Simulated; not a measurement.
{"formula": "Ti6CBr12", "space_group": "P-1", "property": "band gap", "method": {"name": "HSE06, without phonons or spin–orbit coupling", "program": "dft", "known_error": "In our tests on 44 magnetic insulators of 3d metals, HSE06 missed the measured gap, mostly an edge of absorption, by 0.7 eV on average, and was usually too wide."}, "notes": ["HSE06 can hold up moments and open a false gap in a compound that is really a metal, as many with one d electron or a mixed valence are.", "Coordinates of k are in the reciprocal axes of the conventional cell.", "The remaining notes are on the crystal's structure and ground state.", "A non-collinear magnetic order, of which none was calculated, may be lower.", "r²SCAN+U+rVV10 can choose the wrong magnetic order, or give one to a crystal that really has none.", "A U can give moments to a compound with one d electron that really has none, as it does the metal SrVO₃, and VO₂, whose ions really pair.", "With a U, an order of the d orbitals can distort a crystal far more than it really does."], "values": {"band_gap_eV": 1.73, "gap_type": "indirect, but nearly direct", "valence_top_at": "zone-boundary point k = (0.5, 0.5, −0.5)", "conduction_bottom_at": "zone-boundary point k = (0, 0, 0.5)", "least_direct_gap_eV": 1.75, "least_direct_gap_at": "zone-boundary point k = (0.5, 0, −0.5)", "sizes_of_the_largest_moments_within_atomic_spheres_μB": {"Ti": 0.88}}, "structure": {"cell": {"a": 8.209, "b": 8.254, "c": 8.261, "alpha": 107.43, "beta": 107.51, "gamma": 106.74}, "sites": [["Ti", "2i", 0.0284, 0.0913, 0.2823], ["Ti", "2i", 0.1007, 0.2875, 0.033], ["Ti", "2i", 0.3046, 0.0408, 0.1015], ["C", "1a", 0, 0, 0], ["Br", "2i", 0.0793, 0.2282, 0.6949], ["Br", "2i", 0.1432, 0.4431, 0.3692], ["Br", "2i", 0.2213, 0.6951, 0.0776], ["Br", "2i", 0.3136, 0.9228, 0.7737], ["Br", "2i", 0.373, 0.1467, 0.4474], ["Br", "2i", 0.4486, 0.3779, 0.1456]], "relaxed_in": "r²SCAN+U+rVV10 (U = 1.4 eV on Ti)", "starting_structure": "a guess, made by putting other elements into another crystal's structure, and relaxing or resizing it with learned potentials"}, "ground_state": {"method": "r²SCAN+U+rVV10", "program": "dft", "energy_above_hull_meV_per_atom": 116, "band_gap_eV": 1.17, "magnetic_order": "antiferromagnetic"}, "notes_on_the_results": {"notes": ["The remaining notes are on the crystal's structure and ground state.", "The crystal's relaxation began in space group R-3 with 19 atoms in the primitive cell, and didn't keep that symmetry."]}, "run_times": {"this_property": ["HSE06 single point with band energies (19 atoms, 3×3×3 k-mesh, bands at 8 k-points, spin-polarised): 1.8 min on 32 vCPUs (Intel Xeon)."]}}